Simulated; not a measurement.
{"formula": "Sr2Ni3CuAs4", "space_group": "P-4m2", "property": "optical response and colour of a metal", "method": {"name": "r²SCAN", "program": "dft", "known_error": "In our tests on 21 metals, its reflectance near 633 nm missed the measured one by 4 percentage points in the median, but by 19 to 28 in copper, TiN and AuAl₂, and in an earlier test by 38 in VN."}, "notes": ["The spectrum is that of independent particles, without local fields or spin–orbit coupling. The free electrons' damping isn't calculated, but taken as 0.1 eV. The transitions between bands are smeared by 0.1 eV, and their lifetimes, which would smooth peaks and dips, are left out.", "A reflectance is a flat surface's at normal incidence, and the colour is that of its mirror reflection in daylight. They and ε are means over polarisations. The film is free-standing and has that mean ε, and the sunlight is AM1.5G. The sphere is far smaller than the wavelength, and a value for a range is a mean over photon energy. The dip is the lowest clear local minimum from 390 to 750 nm, and its place is only rough.", "The lowest plasmon is taken as the first energy at which ε₁ rises through zero with an ε₂ under 2, or under 5 if that zero is sharp. The strongest peak of energy loss can lie far higher. Over 8 eV ε₁ often grazes zero, so the plasmon can be many eV wide, and another zero could have counted. Its energy hasn't been tested against measurement."], "values": {"unscreened_plasma_energy_of_free_electrons_eV": 3.9, "least_unscreened_plasma_energy_over_polarisations_eV": 3.02, "polarisation_of_plasmon_and_onset": "across c", "lowest_plasmon_eV": 15.42, "interband_onset_eV": null, "reflectance_percent": {"450 nm": 25, "550 nm": 32, "633 nm": 55, "650 nm": 58}, "permittivity_at_633_nm": {"ε1": -4.5, "ε2": 6.3}, "dip_in_reflectance": {"wavelength_nm": 480, "reflectance_percent": 22}, "interband_ε2": {"0.5 eV": 59, "0.75 eV": 46, "1 eV": 32, "1.25 eV": 16, "1.5 eV": 12, "2 eV": 5.7, "3 eV": 8.1, "5 eV": 8.0}, "plasmonic_quality_−ε1/ε2_at_633_nm": 0.72, "colour_CIELAB": {"L*": 66, "a*": 17, "b*": 15, "C*": 23}, "sunlight_absorbed_by_an_opaque_piece_percent": 44, "daylight_through_a_10_nm_film_percent": 60, "width_of_hyperbolic_range_eV": 0.0, "absorption_of_a_small_sphere_in_water_um2_per_um3": {"400 to 700 nm": 24, "700 to 1350 nm": 7.7}, "mean_interband_ε2_from_800_to_2500_nm": 31}, "structure": {"cell": {"a": 4.242, "c": 9.713}, "sites": [["Sr", "2g", 0, 0.5, 0.25], ["Ni", "1a", 0, 0, 0], ["Ni", "2g", 0, 0.5, 0.6149], ["Cu", "1b", 0.5, 0.5, 0], ["As", "1c", 0.5, 0.5, 0.5], ["As", "1d", 0, 0, 0.5], ["As", "2g", 0, 0.5, 0.8664]], "relaxed_in": "r²SCAN", "starting_structure": "a calculated one from the Alexandria database"}, "ground_state": {"method": "r²SCAN", "program": "dft", "energy_above_hull_meV_per_atom": 15, "magnetic_order": "none"}, "notes_on_the_results": {"notes": ["The free electrons' plasma energy is 3.90 eV (4.3 across c and 3.0 along c). The plasmon is given for light polarised across c, where the crystal conducts best. That polarisation's ε₁ first rises through zero at 2.31 eV, but with an ε₂ of 5.1 that is too damped to count as a plasmon. The lowest zero that is sharp, or has little loss, is the plasmon at 15.42 eV.", "Up to 8 eV, the mean ε₂ of the transitions between bands has local peaks of 11 at 4.3 eV and 7.9 at 6.8 eV. For light polarised across c, the ε₂ of the transitions between bands is already over 1 at 0.3 eV, the lowest energy that is looked at, so no onset is given. A clear window, in which it stays under 1 just above the plasmon, is looked for only where the plasmon lies under 5 eV.", "At 633 nm, depending on the polarisation, it reflects 57% across c and 49% along c, a contrast of 8 points.", "Between 0.5 and 5 eV, a small sphere of it in water absorbs with its most prominent peak at 2.11 eV, where its cross-section for each volume is 38 μm² per μm³ and ε is −2.8 + 5.7i for the polarisation that absorbs most. By 5 eV that cross-section has risen further, to 55. The sphere's plasmon needs ε₁ near −3.5 and a small ε₂.", "From 5.03 eV to 6.06 eV, ε₁ is negative for one polarisation and positive for another, and that is the widest of several such stretches. But to count as hyperbolic it has to be larger in size than ε₂ in both, and no such range is 0.05 eV wide. Within that stretch it comes nearest at 5.60 eV, where ε is −1.1 + 6.5i across c and 0.95 + 5.7i along c."]}, "run_times": {"this_property": ["r²SCAN single point with independent-particle optics (10 atoms, 384 k-points, 192-point k-mesh for the optics, 155 bands, k·p interpolation between the k-points): 2.1 min on 4 vCPUs (AMD EPYC)."]}}